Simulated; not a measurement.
{"formula": "CoAlF6", "space_group": "P-1", "property": "refractive index and optical absorption", "method": {"name": "r²SCAN+U by independent particles, moved to HSE06's gap, without excitons, local fields, phonons or spin–orbit coupling", "program": "dft", "known_error": "We have no test on magnets, and in our tests on 54 other crystals with direct gaps over 1.2 eV, it missed the refractive index measured below the gap by 3% on average."}, "notes": ["In a magnet one shift for all transitions is crude, and those within an ion's own shell, which colour many such crystals, are missing.", "The onsets share the error of HSE06's gap. In our tests on 44 magnetic insulators of 3d metals, HSE06 missed the measured gap, mostly an edge of absorption, by 0.7 eV on average, and was usually too wide.", "The remaining notes are on the crystal's structure and ground state.", "In our tests on five chlorides and bromides, the gap in r²SCAN with a U was up to 1.5 eV too narrow. We have tested no fluoride, whose gap may be several eV too narrow.", "r²SCAN+U can choose the wrong magnetic order, or give one to a crystal that really has none.", "With a U, an order of the d orbitals can distort a crystal far more than it really does."], "values": {"refractive_index_at_long_wavelengths": 1.53, "electronic_permittivity": 2.35, "refractive_index_at_589_nm": 1.56, "refractive_index_at_589_nm_by_polarisation": {"at 56° from b": 1.54, "at 31° from c": 1.57, "at 35° from b": 1.57}, "birefringence_at_long_wavelengths": 0.034, "birefringence_at_589_nm": 0.039, "abbe_number": 26, "onset_of_direct_absorption_at_1_per_μm_eV": 4.0, "onset_above_band_gap_eV": 0.04, "onset_of_direct_absorption_at_10_per_μm_eV": 4.64, "direct_absorption_at_589_nm_per_μm": 0, "efficiency_of_an_ideal_solar_cell_0.5_μm_thick_by_direct_absorption_percent": 0.0}, "structure": {"cell": {"a": 4.861, "b": 4.887, "c": 5.143, "alpha": 62.29, "beta": 62.01, "gamma": 60.69}, "sites": [["Co", "1a", 0, 0, 0], ["Al", "1h", 0.5, 0.5, 0.5], ["F", "2i", 0.1449, 0.3663, 0.7462], ["F", "2i", 0.2538, 0.8494, 0.2623], ["F", "2i", 0.3744, 0.7408, 0.74]], "relaxed_in": "r²SCAN+U (U = 2.3 eV on Co)", "starting_structure": "a calculated one from the Alexandria database"}, "ground_state": {"method": "r²SCAN+U", "program": "dft", "energy_above_hull_meV_per_atom": 21, "magnetic_order": "antiferromagnetic"}, "notes_on_the_results": {"notes": ["Every transition is moved up by 1.63 eV, which makes the least direct gap 3.97 eV, as in HSE06. That is also its band gap.", "The transition across r²SCAN+U's least direct gap is forbidden or nearly so: its Kane energy 2|p|²/m is under 0.01 eV. No transition at that point up to 3.0 eV higher has a mean Kane energy of 1 eV.", "Some polarisation reaches 1 per μm at 3.98 eV, and at 4.34 eV all of them do, a spread of 0.36 eV. The first polarisation lies at 16° from a and the last at 63° from c, 68° apart.", "Up to 11 eV, the mean ε₂, smoothed by 0.1 eV, has 5 peaks, of which the lowest in energy and the most prominent are 2.3 at 5.0 eV, 1.3 at 6.2 eV, 1.0 at 7.4 eV and 1.1 at 8.6 eV.", "The remaining notes are on the crystal's structure and ground state.", "The crystal's relaxation began in space group R-3 with 8 atoms in the primitive cell, and didn't keep that symmetry."]}, "run_times": {"this_property": ["HSE06 single point with band energies (16 atoms, 60 k-points, bands at 8 k-points, spin-polarised): 37 s on 16 vCPUs (AMD EPYC).", "r²SCAN+U single point with independent-particle optics (16 atoms, 224 k-points, 112-point k-mesh for the optics, 115 bands, k·p interpolation between the k-points, spin-polarised): 76 s on 16 vCPUs (Intel Xeon).", "r²SCAN+U single point with independent-particle optics (16 atoms, 224 k-points, 1 k-point for the optics, 32 empty bands, spin-polarised): 18 s on 16 vCPUs (AMD EPYC).", "Together these used 35 vCPU-minutes."]}}